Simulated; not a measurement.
{"formula": "USb2O6", "space_group": "C2/m", "property": "large polarons", "method": {"name": "r²SCAN+rVV10, by Fröhlich's model and Feynman's solution of it, from the band masses, the Born charges and the vibrations at Γ, with the response to a field in r²SCAN", "program": "dft", "known_error": "In our tests on six simple semiconductors and halides, the electrons' coupling lay within 20% of the value that follows from measurements in five (listed by Devreese, arXiv:cond-mat/0004497) and was half of it in CuCl (whose measured phonon we took from memory), and holes, edges of d or f bands and compounds of Pb, Bi or Po weren't tested."}, "notes": ["Spin–orbit coupling is left out. Where an edge is made of the levels of U or Sb, other than s levels, it can change that carrier's mass severalfold, and the other values change with the mass.", "Masses are in electron masses, at the polar phonons' energy from each band edge, and α is the Fröhlich coupling. The model leaves out short-range forces, which can trap a carrier whatever its α.", "The remaining notes are on the crystal's structure and ground state.", "Where empty 5f levels set the gap, that in r²SCAN+rVV10 can be far narrower than a hybrid functional's, and we haven't tested it against measurement.", "With spin–orbit coupling a gap in r²SCAN+rVV10 is usually too narrow, so it needn't be nearer the real one than the gap without."], "caution": "Some of these results are doubtful; see the notes after them.", "values": {"electron_frohlich_coupling": 9.03, "electron_polaron_binding_meV": null, "electron_polaron_mass_m_e": null, "hole_frohlich_coupling": 2.07, "hole_polaron_binding_meV": 125, "hole_polaron_mass_m_e": 1.5, "mean_longitudinal_polar_phonon_meV": 58}, "structure": {"cell": {"a": 13.542, "b": 3.975, "c": 5.054, "beta": 103.96}, "sites": [["U", "2a", 0, 0, 0], ["Sb", "4i", 0.3085, 0, 0.2646], ["O", "4i", 0.0837, 0, 0.3402], ["O", "4i", 0.1962, 0, 0.9039], ["O", "4i", 0.4321, 0, 0.1277]], "relaxed_in": "r²SCAN+rVV10", "starting_structure": "a measured one from the Crystallography Open Database"}, "ground_state": {"method": "r²SCAN+rVV10", "program": "dft", "energy_above_hull_meV_per_atom": 7, "magnetic_order": "none"}, "notes_on_the_results": {"notes": ["ε∞ is 5.26 and ε₀ is 17.6, and 1/ε∞ − 1/ε₀, as a mean over directions, is 0.129. The longitudinal polar modes that screen most lie between 32 and 106 meV. One mean stands for them only roughly.", "Electrons, at Γ: the conductivity mass is 8.4, and α uses ⟨√m⟩² = 20, over 2 bands. Summed over the polar modes, α is 9.03, and with a mean phonon of 57 meV the length √(ħ/2mω) is 1.8 Å. The polaron is bound by 660 meV, and its mass is 1100. With the band's anisotropy, the coupling is taken to add to the polaron's mass as α = 10.36 would in a round band. The bands' mixing, which is left out, would make the polaron heavier. By direction and band, the masses run from about 4.6 to 140 or more, so one mass stands for them only roughly. The polaron's binding and mass count as no value, since so strongly coupled a carrier may well trap itself and hop, which a large polaron's model doesn't describe.", "Holes, at Γ: the conductivity mass is 0.96, and α uses ⟨√m⟩² = 1.0. Summed over the polar modes, α is 2.07, and with a mean phonon of 59 meV the length √(ħ/2mω) is 8.0 Å. The polaron is bound by 125 meV, and its mass is 1.5. By direction and band, the masses run from about 0.60 to 1.8 or more, so one mass stands for them only roughly.", "With so narrow a calculated gap, ε∞ and a light band's mass can be far off, and the polarons' values with them."]}, "run_times": {"this_property": ["r²SCAN+rVV10 finite-difference Γ-point phonons with their ground state (9 atoms, 200 k-points): 4.3 min on 16 vCPUs (AMD EPYC).", "r²SCAN DFPT permittivity and Born charges with their ground state (9 atoms, 200 k-points, 800-point k-mesh for the field's response in a reduced basis, 1,120-point k-mesh for the sum of the electric susceptibility): 1.8 min on 16 vCPUs (AMD EPYC).", "r²SCAN+rVV10 single point with band energies, 3 runs (9 atoms, 72 k-points): from 8 s (bands at 20 k-points) to 10 s (bands at 105 k-points) on 4 vCPUs (AMD EPYC), summing to 26 s.", "Together these used 1.7 vCPU-hours."]}}